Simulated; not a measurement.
{"material": "Al₃Sc(111) on TiC(110) (rock salt structure)", "family": "metal films on conducting carbides and nitrides", "design": {"metal": "Al3Sc(111)", "substrate": "TiC(110)"}, "interface": "Al₃Sc(111) on TiC(110) (rock salt structure)", "metal_structure": "L1₂", "model": "A clean film on a clean face, at 0 K. It is strained to a common cell with at least six of its atoms to a layer, and never to a smaller one or a multiple of that, even where the two lattices match, so it usually meets the face at many different sites. The work of adhesion is the work to part them, or twice the metal's surface energy if that is less. The contact angle follows from it by the Young–Dupré equation.", "method": "r²SCAN+rVV10 with PAW, in the DFT code. The learned potential PET-MAD searched for the face's reconstruction and the film's placing, and DFT relaxed the lowest that it found, with the ceramic's lower half held and the film's outer layers rigid. There is no dipole correction. The film was laid on two reconstructions. The first is from a search of the face's smallest cell, and the second is the lowest that fits this cell from further searches, of larger cells too. The work is counted from the more stable interface, which is the first, to the lower of the two bare slabs and of the two free films. The structures, the distances and the work before the sides relax are that interface's. The ceramic's surface energy is that of the lowest reconstruction that PET-MAD found in short searches of the face's smallest cell and of larger ones, by r²SCAN+rVV10, with its own PAW datasets and a smooth cutoff centred on 390 eV. It was relaxed on the slab's top, and the underside's share was taken off, so that the value is for a slab with it on both faces. A longer search might lower it. The metal's surface energy is for the film's own strain, by r²SCAN+rVV10, with its own PAW datasets and a smooth cutoff centred on 330 eV. The crystal was strained in the plane as the film is, and its planes' spacing was relaxed. A slab of eight such planes, with one cell in the plane and so no room to reconstruct, was relaxed along its normal, and counted from that crystal. Left free, its planes had moved sideways by under 0.5 Å. With no strain that method gives 1.50 J/m², against 1.50 at 450 eV in the DFT code. Each material's crystal and the ceramic's surface energy were calculated once beforehand, and aren't among this design's timed runs. The crystals are from the DFT code.", "check_against_measurements": {"summary": "The work of adhesion was compared with published wetting, mostly read at second hand (Samsonov 1980, Xiao 1996, Nicholas 1998, Frage 2002, and others). Nearly all is of liquid drops, whose works were divided by 0.78, the median ratio of the liquids' measured tensions to the calculated surface energies. Only six pairs on these crystals were scored, too few for a verdict. Changes between Ag, Cu, Co and Ni on TiN were 0.89 J/m² off, against 1.68 for predicting none. The one change of substrate was 2.7 J/m² off, against a single doubtful angle for Co on ZrN, so the least change is supported only for a change of metal. On TiN and TiC, Ag, Cu, Co and Sn came out 0.5 to 1.2 J/m² too high. Pairs that reacted in the laboratory or were disputed were left out, though some are allowed here, such as Co on TiC. The angle was not scored, and the height is unchecked. Those six are all on the rock salt structure. Two that were found later, Cu on Mo₂C and Ag on Ti₂SnC, were missed by 0.1 and 0.2 J/m². The second was calculated to wet fully, so its value is just twice silver's surface energy. The other structures are unchecked, as are films of Sb, Bi and compounds.", "properties": {"work of adhesion": {"bar": "missed, with an error in a change of 1.30 J/m² where at most 0.45 was allowed, on 4 independent changes where 8 were needed", "least_change_taken_as_resolved": "1.5 J/m²"}}}, "warnings": ["The film is perfectly ordered, and none of its elements is let gather at a face. Its contact angle is only formal."], "caution": "Some of these results are doubtful; see the notes after them.", "work_of_adhesion_J_per_m2": 2.99, "work_to_part_J_per_m2": 3.56, "work_to_part_before_sides_relax_J_per_m2": 5.33, "work_to_part_by_PET_MAD_J_per_m2": null, "given_back_as_sides_relax_J_per_m2": null, "contact_angle_degrees": 0, "metal_surface_energy_J_per_m2": 1.49, "ceramic_surface_energy_mean_of_both_faces_J_per_m2": 3.45, "first_layer_above_highest_ceramic_atom_angstrom": 1.66, "first_layer_to_nearest_ceramic_atom": {"Al–C": {"least_angstrom": 1.95, "mean_angstrom": 2.82, "film_atoms": 15, "film_atoms_near_the_least": 6, "near_means_within_angstrom": 0.35}, "Al–Ti": {"least_angstrom": 2.67, "mean_angstrom": 2.84, "film_atoms": 15, "film_atoms_near_the_least": 15, "near_means_within_angstrom": 0.35}, "Sc–C": {"least_angstrom": 2.21, "mean_angstrom": 2.3, "film_atoms": 5, "film_atoms_near_the_least": 4, "near_means_within_angstrom": 0.35}, "Sc–Ti": {"least_angstrom": 2.92, "mean_angstrom": 3.06, "film_atoms": 5, "film_atoms_near_the_least": 5, "near_means_within_angstrom": 0.35}}, "in_the_top_angstrom_of_a_cell_of_the_bare_face": "1 C and 1 Ti, for the reconstruction under the film", "area_angstrom2": 132.0, "film_principal_strains": [0.0024, -0.0862], "angle_as_laid_between_film_shortest_in_plane_bond_and_face_shortest_repeat_degrees": 8.9, "k_mesh": [5, 1, 1], "crystals": ["Al₃Sc is indexed in Pm-3m, with a = 4.079 Å, as DFT relaxed it. It started from the Materials Project's entry mp-2121, which PET-MAD relaxed first."], "structure_relaxed_by_PET_MAD": {"cell_angstrom": [[3.055, 4.321, 0.0], [-21.387, 12.963, 0.0], [0.0, 0.0, 28.344]], "elements": ["C", "C", "C", "C", "C", "C", "C", "C", "C", "C", "Ti", "Ti", "Ti", "Ti", "Ti", "Ti", "Ti", "Ti", "Ti", "Ti", "C", "C", "C", "C", "C", "C", "C", "C", "C", "C", "Ti", "Ti", "Ti", "Ti", "Ti", "Ti", "Ti", "Ti", "Ti", "Ti", "C", "C", "C", "C", "C", "C", "C", "C", "C", "C", "Ti", "Ti", "Ti", "Ti", "Ti", "Ti", "Ti", "Ti", "Ti", "Ti", "C", "C", "C", "C", "C", "C", "C", "C", "C", "C", "Ti", "Ti", "Ti", "Ti", "Ti", "Ti", "Ti", "Ti", "Ti", "Ti", "C", "C", "C", "C", "C", "C", "C", "C", "C", "C", "Ti", "Ti", "Ti", "Ti", "Ti", "Ti", "Ti", "Ti", "Ti", "Ti", "C", "C", "C", "C", "C", "C", "C", "C", "C", "C", "Ti", "Ti", "Ti", "Ti", "Ti", "Ti", "Ti", "Ti", "Ti", "Ti", "Al", "Al", "Al", "Al", "Al", "Al", "Al", "Al", "Al", "Al", "Al", "Al", "Al", "Al", "Al", "Sc", "Sc", "Sc", "Sc", "Sc", "Al", "Al", "Al", "Al", "Al", "Al", "Al", "Al", "Al", "Al", "Al", "Al", "Al", "Al", "Al", "Sc", "Sc", "Sc", "Sc", "Sc", "Al", "Al", "Al", "Al", "Al", "Al", "Al", "Al", "Al", "Al", "Al", "Al", "Al", "Al", "Al", "Sc", "Sc", "Sc", "Sc", "Sc", "Al", "Al", "Al", "Al", "Al", "Al", "Al", "Al", "Al", "Al", "Al", "Al", "Al", "Al", "Al", "Sc", "Sc", "Sc", "Sc", "Sc"], "positions_angstrom": [[-18.333, 15.125, 5.5], [-15.278, 15.125, 5.5], [-12.222, 10.804, 5.5], [-15.278, 10.804, 5.5], [-9.167, 10.804, 5.5], [-6.112, 6.483, 5.5], [-9.167, 6.483, 5.5], [-3.056, 6.483, 5.5], [-0.001, 2.162, 5.5], [-3.056, 2.162, 5.5], [-18.331, 12.962, 5.62], [-15.276, 12.962, 5.62], [-12.22, 8.641, 5.62], [-12.22, 12.962, 5.62], [-9.165, 8.641, 5.62], [-6.11, 4.32, 5.62], [-6.11, 8.641, 5.62], [-3.055, 4.32, 5.62], [-21.386, 12.962, 5.62], [0.001, 4.32, 5.62], [-16.804, 12.963, 6.951], [-13.749, 12.963, 6.951], [-10.693, 8.642, 6.951], [-13.749, 8.642, 6.951], [-7.638, 8.642, 6.951], [-4.583, 4.321, 6.951], [-4.583, 8.642, 6.951], [-1.527, 4.321, 6.951], [-19.859, 12.963, 6.951], [1.528, 4.321, 6.951], [-16.804, 15.123, 6.975], [-16.804, 10.802, 6.975], [-10.694, 10.802, 6.975], [-13.749, 10.802, 6.975], [-7.638, 10.802, 6.975], [-4.583, 6.481, 6.975], [-7.638, 6.481, 6.975], [-1.528, 6.481, 6.975], [1.527, 2.16, 6.975], [-1.528, 2.16, 6.975], [-18.332, 15.123, 8.559], [-15.277, 15.123, 8.559], [-12.221, 10.802, 8.559], [-15.277, 10.802, 8.559], [-9.166, 10.802, 8.559], [-6.111, 6.481, 8.559], [-9.166, 6.481, 8.559], [-3.055, 6.481, 8.559], [-0.0, 2.16, 8.559], [-3.055, 2.16, 8.559], [-18.332, 12.963, 8.559], [-15.276, 12.963, 8.559], [-12.221, 8.642, 8.559], [-12.221, 12.963, 8.559], [-9.166, 8.642, 8.559], [-6.111, 4.321, 8.559], [-6.111, 8.642, 8.559], [-3.055, 4.321, 8.559], [0.0, 0.0, 8.559], [-0.0, 4.321, 8.559], [-16.805, 12.954, 10.073], [-13.759, 12.954, 10.074], [-10.692, 8.639, 10.104], [-13.743, 8.634, 10.082], [-7.645, 8.649, 10.095], [-4.572, 4.326, 10.07], [-4.578, 8.651, 10.068], [-1.527, 4.323, 10.068], [-19.864, 12.957, 10.073], [1.532, 4.319, 10.07], [-16.805, 15.118, 10.05], [-16.808, 10.796, 10.054], [-10.693, 10.793, 10.051], [-13.755, 10.799, 10.05], [-10.691, 6.488, 10.076], [-4.577, 6.49, 10.056], [-7.636, 6.494, 10.049], [-1.526, 6.487, 10.049], [1.528, 2.159, 10.049], [-1.526, 2.162, 10.048], [-18.332, 15.114, 11.658], [-15.286, 15.101, 11.655], [-12.237, 10.777, 11.639], [-15.293, 10.783, 11.663], [-9.164, 10.801, 11.675], [-6.075, 6.5, 11.63], [-9.167, 6.504, 11.678], [-3.049, 6.492, 11.662], [0.0, 2.155, 11.654], [-3.051, 2.168, 11.651], [-18.337, 12.949, 11.607], [-15.292, 12.935, 11.644], [-12.238, 8.629, 11.605], [-12.25, 12.95, 11.61], [-9.147, 8.64, 11.657], [-6.097, 4.334, 11.592], [-6.092, 8.669, 11.644], [-3.044, 4.335, 11.633], [-0.002, -0.008, 11.632], [0.002, 4.325, 11.606], [-16.802, 12.942, 13.154], [-13.786, 12.938, 13.191], [-10.655, 8.697, 13.467], [-13.808, 8.614, 13.129], [-7.56, 8.664, 13.199], [-4.526, 4.329, 13.179], [-4.569, 8.675, 13.123], [-1.525, 4.326, 13.133], [-19.885, 12.951, 13.16], [1.538, 4.324, 13.162], [-16.804, 15.094, 13.028], [-16.838, 10.767, 13.037], [-10.725, 10.801, 12.988], [-13.752, 10.756, 13.026], [-10.706, 6.47, 13.089], [-4.576, 6.521, 13.056], [-7.562, 6.489, 12.989], [-1.512, 6.494, 13.02], [-19.865, 15.115, 13.021], [-1.523, 2.166, 13.022], [-16.86, 19.409, 15.857], [-32.665, 32.435, 15.849], [-25.118, 23.773, 15.707], [-22.553, 19.353, 15.825], [-30.736, 25.698, 14.494], [-14.026, 19.213, 15.847], [-33.655, 25.891, 14.51], [-22.401, 24.009, 15.831], [-19.734, 19.467, 15.874], [-27.264, 25.509, 14.567], [-15.308, 17.258, 14.447], [-31.806, 27.9, 15.812], [-24.394, 21.629, 14.414], [-18.327, 21.569, 14.478], [-29.122, 24.045, 16.024], [-18.344, 17.268, 14.784], [-33.648, 30.04, 14.822], [-27.36, 21.916, 14.853], [-21.302, 21.659, 14.799], [-28.914, 27.38, 15.844], [-19.894, 17.039, 17.653], [-14.416, 16.183, 18.182], [-27.802, 22.891, 18.095], [-22.413, 22.084, 17.843], [-30.297, 28.134, 18.168], [-17.129, 16.603, 17.858], [-33.222, 28.481, 18.008], [-25.136, 22.494, 18.017], [-19.572, 21.684, 17.708], [-30.595, 23.444, 18.208], [-15.55, 18.74, 18.123], [-34.536, 26.119, 17.267], [-26.732, 20.402, 18.01], [-21.144, 19.602, 18.124], [-29.1, 25.655, 18.174], [-18.339, 19.137, 18.253], [-15.822, 13.937, 18.155], [-26.453, 25.174, 17.858], [-23.929, 19.918, 18.213], [-31.816, 25.972, 17.992], [-17.228, 14.919, 20.489], [-33.116, 27.018, 20.489], [-25.172, 20.968, 20.489], [-19.672, 20.104, 20.489], [-27.616, 26.154, 20.489], [-16.923, 19.672, 20.489], [-35.866, 27.45, 20.489], [-27.922, 21.4, 20.489], [-22.422, 20.536, 20.489], [-30.366, 26.586, 20.489], [-18.45, 17.512, 20.489], [-34.338, 29.61, 20.489], [-26.394, 23.561, 20.489], [-20.895, 22.697, 20.489], [-31.894, 24.425, 20.489], [-15.701, 17.08, 20.489], [-31.588, 29.178, 20.489], [-23.644, 23.129, 20.489], [-21.2, 17.944, 20.489], [-29.144, 23.993, 20.489], [-17.024, 18.088, 22.844], [-32.912, 30.186, 22.844], [-24.968, 24.137, 22.844], [-22.524, 18.952, 22.844], [-30.468, 25.001, 22.844], [-14.275, 17.656, 22.844], [-33.218, 25.433, 22.844], [-22.219, 23.705, 22.844], [-19.774, 18.52, 22.844], [-27.718, 24.569, 22.844], [-15.802, 15.495, 22.844], [-31.69, 27.594, 22.844], [-23.746, 21.545, 22.844], [-18.247, 20.68, 22.844], [-29.246, 22.409, 22.844], [-18.552, 15.928, 22.844], [-34.44, 28.026, 22.844], [-26.496, 21.977, 22.844], [-20.996, 21.112, 22.844], [-28.94, 27.162, 22.844]]}, "structure_relaxed_by_DFT": {"cell_angstrom": [[3.055, 4.321, 0.0], [-21.387, 12.963, 0.0], [0.0, 0.0, 28.344]], "elements": ["C", "C", "C", "C", "C", "C", "C", "C", "C", "C", "Ti", "Ti", "Ti", "Ti", "Ti", "Ti", "Ti", "Ti", "Ti", "Ti", "C", "C", "C", "C", "C", "C", "C", "C", "C", "C", "Ti", "Ti", "Ti", "Ti", "Ti", "Ti", "Ti", "Ti", "Ti", "Ti", "C", "C", "C", "C", "C", "C", "C", "C", "C", "C", "Ti", "Ti", "Ti", "Ti", "Ti", "Ti", "Ti", "Ti", "Ti", "Ti", "C", "C", "C", "C", "C", "C", "C", "C", "C", "C", "Ti", "Ti", "Ti", "Ti", "Ti", "Ti", "Ti", "Ti", "Ti", "Ti", "C", "C", "C", "C", "C", "C", "C", "C", "C", "C", "Ti", "Ti", "Ti", "Ti", "Ti", "Ti", "Ti", "Ti", "Ti", "Ti", "C", "C", "C", "C", "C", "C", "C", "C", "C", "C", "Ti", "Ti", "Ti", "Ti", "Ti", "Ti", "Ti", "Ti", "Ti", "Ti", "Al", "Al", "Al", "Al", "Al", "Al", "Al", "Al", "Al", "Al", "Al", "Al", "Al", "Al", "Al", "Sc", "Sc", "Sc", "Sc", "Sc", "Al", "Al", "Al", "Al", "Al", "Al", "Al", "Al", "Al", "Al", "Al", "Al", "Al", "Al", "Al", "Sc", "Sc", "Sc", "Sc", "Sc", "Al", "Al", "Al", "Al", "Al", "Al", "Al", "Al", "Al", "Al", "Al", "Al", "Al", "Al", "Al", "Sc", "Sc", "Sc", "Sc", "Sc", "Al", "Al", "Al", "Al", "Al", "Al", "Al", "Al", "Al", "Al", "Al", "Al", "Al", "Al", "Al", "Sc", "Sc", "Sc", "Sc", "Sc"], "positions_angstrom": [[-18.333, 15.125, 5.5], [-15.278, 15.125, 5.5], [-12.222, 10.804, 5.5], [-15.278, 10.804, 5.5], [-9.167, 10.804, 5.5], [-6.112, 6.483, 5.5], [-9.167, 6.483, 5.5], [-3.056, 6.483, 5.5], [-0.001, 2.162, 5.5], [-3.056, 2.162, 5.5], [-18.331, 12.962, 5.62], [-15.276, 12.962, 5.62], [-12.22, 8.641, 5.62], [-12.22, 12.962, 5.62], [-9.165, 8.641, 5.62], [-6.11, 4.32, 5.62], [-6.11, 8.641, 5.62], [-3.055, 4.32, 5.62], [-21.386, 12.962, 5.62], [0.001, 4.32, 5.62], [-16.804, 12.963, 6.951], [-13.749, 12.963, 6.951], [-10.693, 8.642, 6.951], [-13.749, 8.642, 6.951], [-7.638, 8.642, 6.951], [-4.583, 4.321, 6.951], [-4.583, 8.642, 6.951], [-1.527, 4.321, 6.951], [-19.859, 12.963, 6.951], [1.528, 4.321, 6.951], [-16.804, 15.123, 6.975], [-16.804, 10.802, 6.975], [-10.694, 10.802, 6.975], [-13.749, 10.802, 6.975], [-7.638, 10.802, 6.975], [-4.583, 6.481, 6.975], [-7.638, 6.481, 6.975], [-1.528, 6.481, 6.975], [1.527, 2.16, 6.975], [-1.528, 2.16, 6.975], [-18.332, 15.123, 8.559], [-15.277, 15.123, 8.559], [-12.221, 10.802, 8.559], [-15.277, 10.802, 8.559], [-9.166, 10.802, 8.559], [-6.111, 6.481, 8.559], [-9.166, 6.481, 8.559], [-3.055, 6.481, 8.559], [0.0, 2.16, 8.559], [-3.055, 2.16, 8.559], [-18.332, 12.963, 8.559], [-15.276, 12.963, 8.559], [-12.221, 8.642, 8.559], [-12.221, 12.963, 8.559], [-9.166, 8.642, 8.559], [-6.111, 4.321, 8.559], [-6.111, 8.642, 8.559], [-3.055, 4.321, 8.559], [0.0, 0.0, 8.559], [0.0, 4.321, 8.559], [-16.807, 12.956, 10.045], [-13.757, 12.954, 10.049], [-10.694, 8.642, 10.082], [-13.749, 8.636, 10.058], [-7.647, 8.653, 10.065], [-4.577, 4.324, 10.038], [-4.579, 8.65, 10.035], [-1.528, 4.322, 10.039], [-19.866, 12.96, 10.044], [1.527, 4.321, 10.042], [-16.806, 15.116, 10.017], [-16.81, 10.795, 10.021], [-10.699, 10.79, 10.017], [-13.761, 10.8, 10.016], [-10.691, 6.49, 10.043], [-4.577, 6.484, 10.017], [-7.636, 6.493, 10.007], [-1.528, 6.485, 10.018], [1.526, 2.158, 10.019], [-1.528, 2.161, 10.016], [-18.333, 15.115, 11.63], [-15.286, 15.104, 11.624], [-12.233, 10.776, 11.62], [-15.294, 10.784, 11.635], [-9.173, 10.808, 11.662], [-6.088, 6.49, 11.598], [-9.178, 6.51, 11.65], [-3.058, 6.493, 11.63], [-0.001, 2.161, 11.63], [-3.062, 2.162, 11.626], [-18.337, 12.947, 11.558], [-15.289, 12.931, 11.6], [-12.263, 8.632, 11.549], [-12.246, 12.958, 11.564], [-9.146, 8.642, 11.598], [-6.111, 4.33, 11.536], [-6.103, 8.669, 11.592], [-3.052, 4.33, 11.591], [-0.002, -0.008, 11.587], [-0.002, 4.327, 11.559], [-16.803, 12.944, 13.132], [-13.784, 12.943, 13.176], [-10.644, 8.721, 13.536], [-13.81, 8.63, 13.121], [-7.576, 8.666, 13.168], [-4.536, 4.325, 13.172], [-4.595, 8.671, 13.069], [-1.542, 4.322, 13.108], [-19.889, 12.954, 13.137], [1.534, 4.333, 13.142], [-16.8, 15.087, 12.987], [-16.835, 10.757, 13.004], [-10.732, 10.811, 12.971], [-13.75, 10.772, 12.997], [-10.708, 6.481, 13.073], [-4.588, 6.518, 13.014], [-7.579, 6.49, 12.94], [-1.533, 6.491, 12.989], [-19.865, 15.115, 12.99], [-1.534, 2.167, 12.99], [-16.893, 19.425, 15.846], [-32.777, 32.411, 15.778], [-25.074, 23.74, 15.674], [-22.482, 19.298, 15.781], [-30.759, 25.665, 14.492], [-14.077, 19.183, 15.796], [-33.646, 25.946, 14.505], [-22.327, 24.064, 15.789], [-19.652, 19.502, 15.854], [-27.24, 25.419, 14.573], [-15.317, 17.233, 14.391], [-31.754, 27.942, 15.766], [-24.438, 21.637, 14.322], [-18.333, 21.548, 14.417], [-29.156, 23.95, 15.995], [-18.343, 17.266, 14.768], [-33.665, 29.986, 14.795], [-27.376, 21.918, 14.794], [-21.307, 21.647, 14.784], [-28.892, 27.338, 15.786], [-19.834, 16.996, 17.73], [-14.346, 16.145, 18.14], [-27.762, 22.923, 18.078], [-22.346, 22.117, 17.873], [-30.271, 28.147, 18.135], [-17.084, 16.608, 17.811], [-33.114, 28.511, 18.011], [-25.075, 22.515, 18.033], [-19.52, 21.678, 17.738], [-30.571, 23.42, 18.192], [-15.53, 18.739, 18.108], [-34.511, 26.222, 17.369], [-26.648, 20.414, 18.003], [-21.088, 19.59, 18.09], [-29.042, 25.618, 18.132], [-18.298, 19.112, 18.224], [-15.812, 13.939, 18.099], [-26.363, 25.183, 17.795], [-23.851, 19.937, 18.166], [-31.741, 25.949, 17.839], [-17.19, 14.925, 20.456], [-33.078, 27.023, 20.456], [-25.134, 20.974, 20.456], [-19.635, 20.11, 20.456], [-27.578, 26.159, 20.456], [-16.885, 19.678, 20.456], [-35.828, 27.455, 20.456], [-27.884, 21.406, 20.456], [-22.384, 20.542, 20.456], [-30.328, 26.591, 20.456], [-18.412, 17.518, 20.456], [-34.3, 29.616, 20.456], [-26.356, 23.567, 20.456], [-20.857, 22.702, 20.456], [-31.856, 24.431, 20.456], [-15.663, 17.085, 20.456], [-31.55, 29.184, 20.456], [-23.606, 23.135, 20.456], [-21.162, 17.95, 20.456], [-29.106, 23.999, 20.456], [-16.987, 18.094, 22.812], [-32.874, 30.192, 22.812], [-24.93, 24.143, 22.812], [-22.486, 18.958, 22.812], [-30.43, 25.007, 22.812], [-14.237, 17.662, 22.812], [-33.18, 25.439, 22.812], [-22.181, 23.711, 22.812], [-19.736, 18.526, 22.812], [-27.68, 24.575, 22.812], [-15.764, 15.501, 22.812], [-31.652, 27.6, 22.812], [-23.708, 21.55, 22.812], [-18.209, 20.686, 22.812], [-29.208, 22.414, 22.812], [-18.514, 15.933, 22.812], [-34.402, 28.032, 22.812], [-26.458, 21.982, 22.812], [-20.958, 21.118, 22.812], [-28.902, 27.167, 22.812]]}, "work_of_adhesion_is_capped": "The calculated work to part is larger than the metal's own work of cohesion, so the work of adhesion is the latter. The work to part is the interface's, and a margin of under about 0.1 J/m² doesn't settle which would break first.", "notes_on_the_results": {"warnings": ["The first layer's atoms have moved sideways against one another by 0.8 Å in rms, so that layer has turned or rearranged under the rest of the film, and the results are for that structure.", "The first layer has been pulled out of shape. For 2 of its 15 Al, the nearest atom of the film's other layers is 3.87 to 3.90 Å away, against 2.81 Å as it was laid. Parting the film just behind that layer wasn't calculated.", "The ceramic's top, from which the height is taken, is at its highest C, and 0.46 Å above the bare face's. Of the atoms in its outer 1 Å, 2 of 10 C have risen by 0.10 to 0.46 Å and 1 of 10 Ti has risen by 0.12 Å. The rest have kept their heights within 0.1 Å.", "The film lies on a reconstruction that, when bare, is 0.63 J/m² above the other. The work to part assumes that the face has time to rebuild as it's bared, and would be 4.19 J/m² if it hadn't. A film that is laid cold may stay on the lower reconstruction, where it takes 2.79 J/m² to part.", "The lowest reconstruction that was found lies 0.07 J/m² below the bare slab to which the work to part is counted, but doesn't fit this cell. So the work may be up to that much too high. The searches were short, so there may be lower ones.", "To fit the cell, the film's area is reduced by over 5%, and it's strained by over 7% in one direction, far more than a thick film would hold. The metal's surface energy is that strained film's. The comparison with measurements used unstrained ones, so it doesn't test this one.", "The work to part, the contact angle and any cap on the work of adhesion are the strained film's too. A thick film or a drop would shed the strain, and its values would need a less strained cell.", "In every placing that PET-MAD tried, some atom left its layer, so this interface is not abrupt."], "why_null": "work_to_part_by_PET_MAD_J_per_m2 and given_back_as_sides_relax_J_per_m2 weren't calculated for the slabs that give the work to part."}, "run_times": ["search of a film's placings with PET-MAD (200 atoms): 288 s on 16 vCPUs (AMD EPYC).", "r²SCAN+rVV10 relaxation of a slab, 6 runs (80 to 200 atoms): 98 to 894 s each on 16 vCPUs (AMD EPYC, Intel Xeon).", "r²SCAN+rVV10 single point of a bare slab, 2 runs (120 atoms): 33 to 73 s each on 16 vCPUs (AMD EPYC, Intel Xeon).", "r²SCAN+rVV10 single point of a bare film in the DFT code, 2 runs (80 atoms): 14 to 36 s each on 16 vCPUs (AMD EPYC, Intel Xeon).", "r²SCAN+rVV10 single point of a joined cell, 2 runs (200 atoms): 184 to 203 s each on 16 vCPUs (Intel Xeon).", "search of a film's placings with PET-MAD (200 atoms): 234 s on 16 vCPUs (AMD EPYC).", "r²SCAN+rVV10 relaxation of a joined cell (200 atoms): 278 s on 16 vCPUs (AMD EPYC).", "r²SCAN+rVV10 relaxation of a bare slab, 2 runs (120 atoms): 210 to 511 s each on 16 vCPUs (AMD EPYC, Intel Xeon).", "r²SCAN+rVV10 relaxation of a bare film in the DFT code, 2 runs (80 atoms): 55 to 255 s each on 16 vCPUs (AMD EPYC, Intel Xeon).", "r²SCAN+rVV10 relaxation of a metal's crystal and slab, 4 runs (32 atoms): 33 to 77 s each on 16 vCPUs (AMD EPYC, Intel Xeon)."]}